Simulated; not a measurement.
{"formula": "Ba2Zn2Bi2O", "space_group": "P6_3/mmc", "property": "vacancy", "of": {"defect": "Zn vacancy", "charge": 0}, "method": {"name": "r²SCAN+rVV10 supercell, relaxed in a fixed cell", "program": "dft", "known_error": "In 25 pure metals the vacancy's energy was 0.3 eV from the measured one on average and up to 1.1 eV off, and five vacancies other than O's in compounds with a gap were 0.2 to 1.1 eV too low; no alloy or metallic compound was checked, and of magnetic compounds only two oxides, whose O vacancies were 0.3 and 0.9 eV too high."}, "notes": ["It is in a supercell of 56 atoms that repeats every 9.3 Å.", "In the compound the chemical potential of Zn is at most its element's, and wherever it is lower, the vacancy costs less by as much.", "This functional tends to spread holes that may really be localised, with a distortion and a deep level, and no starting structure was made to localise a single one.", "Only the neutral defect was calculated, though in a crystal with a gap a charged one may cost less.", "The values leave out spin–orbit coupling.", "The remaining notes are on the crystal's structure and ground state.", "Without spin–orbit coupling, the gap in r²SCAN+rVV10 of a compound of Pb, Bi or Po can be far wider than the real one, as it is in PbTe and Bi₂Te₃."], "structure": {"cell": {"a": 4.666, "c": 20.284}, "sites": [["Ba", "2a", 0, 0, 0], ["Ba", "2b", 0, 0, 0.25], ["Zn", "4f", "1/3", "2/3", 0.1515], ["Bi", "4f", "1/3", "2/3", 0.6126], ["O", "2c", "1/3", "2/3", 0.25]], "relaxed_in": "r²SCAN+rVV10", "starting_structure": "a guess, made by putting other elements into another crystal's structure, and relaxing or resizing it with learned potentials"}, "values": {"formation_energy_with_its_atom_put_in_its_element_eV": 1.1, "the_same_with_no_atom_moved_eV": 1.63, "element_as": "hcp Zn (space group P6_3/mmc)", "change_of_net_moment_muB": null}, "ground_state": {"method": "r²SCAN+rVV10", "program": "dft", "energy_above_hull_meV_per_atom": 0, "magnetic_order": "none"}, "notes_on_the_results": {"notes": ["Relaxing moves the nearest atom, O, by 0.29 Å outwards.", "Its cell was run without spin, so no moment was looked for. The crystal's gap in r²SCAN+rVV10 is 0.10 eV, and the vacancy leaves 2.0 holes in the valence band or near it. Electrons or holes crowd the band of so small a cell, and an estimate of that, 0.44 eV, has been taken off the energy. Even so, the vacancy's energy can lie 0.5 eV from a lone one's.", "A learned potential (PET-OMat) gave DFT its first guess, and found no other low minimum by pushing the atoms around this vacancy."]}, "run_times": {"this_property": ["The learned potential PET-OMat, relaxations of a supercell with a vacancy (55 atoms, 1 defect position): 83 s on 16 vCPUs (AMD EPYC).", "r²SCAN+rVV10 relaxation in a fixed cell, 2 runs (18 k-points, 5 steps): 51 s (55 atoms) and 55 s (56 atoms) on 16 vCPUs (AMD EPYC).", "r²SCAN+rVV10 single point, 3 runs: from 14 s (14 atoms, 588 k-points) to 2.1 min (55 atoms, 147 k-points) on 16 vCPUs (AMD EPYC), summing to 2.9 min.", "r²SCAN+rVV10 single point (14 atoms, 72 k-points): 13 s on 4 vCPUs (AMD EPYC).", "Together these used 97 vCPU-minutes.", "Its runs, timed or not, include those on the perfect crystal, but not any shared ones behind its element's energy."]}}